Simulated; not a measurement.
{"formula": "Rb2MnAlSe4", "space_group": "Fddd", "property": "plasma frequency and Fermi velocity", "method": {"name": "r²SCAN+rVV10", "program": "The DFT code and BoltzTraP2 26.3.1", "known_error": "In our tests on 28 metals, its plasma frequencies missed the measured ones by 13% in the median and were mostly too high, most of all in the magnets Fe and FeSn, at 1.7 and 2.6 times the measured."}, "notes": ["BoltzTraP2 interpolated the bands from 237 irreducible k-points. The sums over the Fermi surface are at 300 K, without spin–orbit coupling. The plasma frequency is Drude's, unscreened. All electrons are taken to have one mean free path λ, which isn't calculated. Correlations that make electrons heavier are left out.", "These are the figures of the magnetic order that is given, and can change much with that order.", "The remaining notes are on the crystal's structure and ground state.", "Without a U, r²SCAN+rVV10 can turn an insulating sulfide or selenide with moments into a metal, as r²SCAN did GaV₄S₈ in our tests, though most such metals had no gap in HSE06 either.", "r²SCAN+rVV10 can give a metal moments that are too large, or that the real one lacks, and can choose the wrong order."], "caution": "Some of these results are doubtful; see the notes after them.", "structure": {"origin_choice": 2, "cell": {"a": 6.031, "b": 13.902, "c": 23.176}, "sites": [["Rb", "16g", 0.125, 0.125, 0.3043], ["Mn", "8a", 0.125, 0.125, 0.125], ["Al", "8b", 0.125, 0.125, 0.625], ["Se", "32h", 0.1197, 0.2742, 0.8209]], "relaxed_in": "r²SCAN+rVV10", "starting_structure": "a calculated one from the Alexandria database"}, "values": {"plasma_frequency_eV": 0.92, "rms_fermi_velocity_1e5_m_per_s": 1.87, "resistivity_times_mean_free_path_1e-16_ohm_m2": 126, "lowest_plasma_frequency_eV": 0.79, "highest_plasma_frequency_eV": 1.03, "resistivity_times_mean_free_path_along_best_axis_1e-16_ohm_m2": 94.8, "resistivity_times_mean_free_path_along_worst_axis_1e-16_ohm_m2": 177, "spin_polarisation_of_current_percent": 100}, "ground_state": {"method": "r²SCAN+rVV10", "program": "dft", "energy_above_hull_meV_per_atom": 74, "magnetic_order": "ferromagnetic", "kind_of_order_is_decided_in_this_method": false}, "notes_on_the_results": {"notes": ["The plasma frequency is 1.03 eV along b, 0.94 along c and 0.79 along a, with a root mean square of 0.92.", "The resistivity times λ is 94.8 × 10⁻¹⁶ Ω m² along b, 131 along c and 177 along a, with a harmonic mean of 126.", "The mean plasma frequency is 0.92 eV for the majority spin and 0.00 eV for the minority spin, which add in squares. In these sums the two spins have 0.28 and 0.00 states per eV and atom. With one relaxation time, the current's spin polarisation is 100%, in favour of the majority spin.", "In this method it has few carriers, whose number rests on a slight overlap of the bands, so these figures are only rough.", "The remaining notes are on the crystal's structure and ground state.", "The magnetic order is undecided, since the lowest states are too close to rank with confidence."]}, "run_times": {"this_property": ["r²SCAN+rVV10 single point with band energies, 5 runs (16 atoms, 256 k-points, spin-polarised): from 45 s (bands at 42 k-points) to 2.8 min (bands at 320 k-points) on 16 vCPUs (Intel Xeon), summing to 9.9 min.", "BoltzTraP2, band interpolation and Boltzmann transport, 3 runs (16 atoms, 6 bands): from 1 s (42 irreducible k-points) to 2 s (237 irreducible k-points) on 4 vCPUs (AMD EPYC), summing to 5 s.", "Together these used 2.6 vCPU-hours."]}}